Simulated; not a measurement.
{"formula": "Na2Ti6O13", "space_group": "C2/m", "property": "the gap and the moments in a hybrid functional", "method": {"name": "a hybrid functional, starting from the crystal as relaxed in r²SCAN", "program": "dft", "settings": {"hybrid": "r2SCANh"}, "run_in": "r²SCANh", "as_run": ["The DFT code calculated the crystal as relaxed in r²SCAN, with no atom moved, in r²SCANh, which has 10% exact exchange at every range, with the rest of exchange and correlation from r²SCAN."], "in_general": "Bands and any moments are made self-consistent in the hybrid from the ground state's magnetic order, with atoms held and without spin–orbit coupling. The less a crystal screens, the more exact exchange it needs. In our tests against 125 nonmagnetic solids' measured gaps, HSE06 was mostly nearer where PBE0 gave under 5 eV, which averaged 0.5 too wide. PBE0 was nearer above. Beyond 6.5 eV both fell short. The DFT code gives the levels and the moments, and our own scripts find the band edges among them."}, "notes": ["The DFT code calculated the crystal as relaxed in r²SCAN, with no atom moved, in r²SCANh, which has 10% exact exchange at every range, with the rest of exchange and correlation from r²SCAN."], "structure": {"cell": {"a": 15.103, "b": 3.727, "c": 9.204, "beta": 98.97}, "sites": [["Na", "4i", 0.4618, 0, 0.2667], ["Ti", "4i", 0.1148, 0, 0.0956], ["Ti", "4i", 0.1655, 0, 0.4356], ["Ti", "4i", 0.227, 0, 0.7696], ["O", "2a", 0, 0, 0], ["O", "4i", 0.0699, 0, 0.2917], ["O", "4i", 0.1262, 0, 0.6141], ["O", "4i", 0.1625, 0, 0.9127], ["O", "4i", 0.2407, 0, 0.2464], ["O", "4i", 0.2974, 0, 0.571], ["O", "4i", 0.3557, 0, 0.8819]], "relaxed_in": "r²SCAN", "starting_structure": "a measured one from the Crystallography Open Database"}, "values": {"band_gap_by_r²SCANh_in_eV": 4.34}, "notes_on_the_results": {"notes": ["Band gap (r²SCANh): 4.34 eV, direct, at a point near k = (1, 0.33, 0). The valence bands are as high at a point near k = (0.38, 0.42, −0.2), to within 0.01 eV. r²SCAN's own gap is 3.46 eV, and direct. Here k is in the reciprocal axes of the conventional cell."]}, "run_times": {"this_calculation": ["r²SCANh single point with band energies (21 atoms, 25 k-points, bands at 11 k-points): 40 s on 16 vCPUs (AMD EPYC)."]}}